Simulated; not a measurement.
{"series": "A free film of a compound in the phase tetragonal (P4₂/nmc) with (101) faces, 5 layers of cations thick, at its crystal's own lattice, with 1 × (O replaced by 2 F) on each face of the cell", "what_changes": "the compound", "about": "These values are gathered from the members' own records, and the series may have further members that aren't given here. A pair of members is compared in the methods that have both. The methods disagree on it if two put it in opposite orders, each by more than any stated margin, and it's otherwise too close to tell if one is within that margin. Signs are counted likewise. A percentage is null where the mean size is within the margin. Agreement between methods doesn't show that they're right.", "quantities": [{"quantity": "the mean surface energy of its two faces, against free HF and H2O at 0 K, in J/m²", "methods_and_checks": ["Single points, in VASP unless another code is named, on r²SCAN+rVV10 structures that the learned potential PET-MAD searched, at 0 K with static nuclei. One-shot HSE06 is HSE06's energy and levels on r²SCAN+rVV10's orbitals, without self-consistency. It hasn't been checked against measurements. A search with twice the effort, from another seed, found a lower form, by over 0.02 J/m², in 3 of 34 films with an ending or moved ions that keep their phase. The largest gain was 0.09 J/m², or 8% of their mean surface energy. The records give the forms so found, but a film with no such start may have missed as much."], "members": [{"member": "HfO2", "note": "A film that we count as having left this phase is 0.05 J/m² lower in r²SCAN+rVV10. The bare film that its change counts from is only metastable, 0.09 J/m² over one that has left the phase, in r²SCAN+rVV10.", "r²SCAN+rVV10": 0.605, "r²SCAN": 0.372, "PBEsol": 0.385, "LDA": 0.54, "one-shot HSE06": 0.312}, {"member": "ZrO2", "r²SCAN+rVV10": 0.553, "r²SCAN": 0.34, "PBEsol": 0.365, "LDA": 0.515, "one-shot HSE06": 0.303}, {"member": "Hf0.5Zr0.5O2", "note": "The bare film that its change counts from is only metastable, 0.03 J/m² over one that has left the phase, in r²SCAN+rVV10.", "r²SCAN+rVV10": 0.574, "r²SCAN": 0.351, "PBEsol": 0.372, "LDA": 0.526, "one-shot HSE06": 0.302}], "agreement": {"margin": 0.02, "all methods": {"on_each_member's_sign": {"agree": 3, "disagree": 0}, "on_each_pair's_order": {"agree": 0, "disagree": 0, "too_close_to_tell": 3}}, "r²SCAN against r²SCAN+rVV10": {"on_each_member's_sign": {"agree": 3, "disagree": 0}, "on_each_pair's_order": {"agree": 2, "disagree": 0, "too_close_to_tell": 1}, "mean_difference": -0.223, "mean_absolute_difference_as_percent_of_the_mean_size": 38.6, "mean_absolute_difference_in_changes_between_members_as_percent_of_their_mean_size": 38.5}, "PBEsol against r²SCAN+rVV10": {"on_each_member's_sign": {"agree": 3, "disagree": 0}, "on_each_pair's_order": {"agree": 0, "disagree": 0, "too_close_to_tell": 3}, "mean_difference": -0.203, "mean_absolute_difference_as_percent_of_the_mean_size": 35.2, "mean_absolute_difference_in_changes_between_members_as_percent_of_their_mean_size": 61.5}, "LDA against r²SCAN+rVV10": {"on_each_member's_sign": {"agree": 3, "disagree": 0}, "on_each_pair's_order": {"agree": 1, "disagree": 0, "too_close_to_tell": 2}, "mean_difference": -0.0503, "mean_absolute_difference_as_percent_of_the_mean_size": 8.7, "mean_absolute_difference_in_changes_between_members_as_percent_of_their_mean_size": 51.9}, "one-shot HSE06 against r²SCAN+rVV10": {"on_each_member's_sign": {"agree": 3, "disagree": 0}, "on_each_pair's_order": {"agree": 0, "disagree": 0, "too_close_to_tell": 3}, "mean_difference": -0.272, "mean_absolute_difference_as_percent_of_the_mean_size": 47.1, "mean_absolute_difference_in_changes_between_members_as_percent_of_their_mean_size": 82.7}}}, {"quantity": "the film's energy over the compound's usual crystal, against free HF and H2O at 0 K, in meV per cation", "methods_and_checks": ["Single points, in VASP unless another code is named, on r²SCAN+rVV10 structures that the learned potential PET-MAD searched, at 0 K with static nuclei. One-shot HSE06 is HSE06's energy and levels on r²SCAN+rVV10's orbitals, without self-consistency. It hasn't been checked against measurements. A search with twice the effort, from another seed, found a lower form, by over 0.02 J/m², in 3 of 34 films with an ending or moved ions that keep their phase. The largest gain was 0.09 J/m², or 8% of their mean surface energy. The records give the forms so found, but a film with no such start may have missed as much."], "members": [{"member": "HfO2", "note": "A film that we count as having left this phase is 0.05 J/m² lower in r²SCAN+rVV10. The bare film that its change counts from is only metastable, 0.09 J/m² over one that has left the phase, in r²SCAN+rVV10.", "r²SCAN+rVV10": 296.5, "r²SCAN": 251.3, "PBEsol": 242.2, "LDA": 265.4, "one-shot HSE06": 242.5}, {"member": "ZrO2", "r²SCAN+rVV10": 217.9, "r²SCAN": 176.3, "PBEsol": 182.2, "LDA": 201.0, "one-shot HSE06": 182.6}, {"member": "Hf0.5Zr0.5O2", "note": "The bare film that its change counts from is only metastable, 0.03 J/m² over one that has left the phase, in r²SCAN+rVV10.", "r²SCAN+rVV10": 256.3, "r²SCAN": 212.8, "PBEsol": 211.4, "LDA": 232.6, "one-shot HSE06": 210.8}], "agreement": {"margin": 3.0, "all methods": {"on_each_member's_sign": {"agree": 3, "disagree": 0}, "on_each_pair's_order": {"agree": 3, "disagree": 0}}, "r²SCAN against r²SCAN+rVV10": {"on_each_member's_sign": {"agree": 3, "disagree": 0}, "on_each_pair's_order": {"agree": 3, "disagree": 0}, "mean_difference": -43.4, "mean_absolute_difference_as_percent_of_the_mean_size": 16.9, "mean_absolute_difference_in_changes_between_members_as_percent_of_their_mean_size": 4.6}, "PBEsol against r²SCAN+rVV10": {"on_each_member's_sign": {"agree": 3, "disagree": 0}, "on_each_pair's_order": {"agree": 3, "disagree": 0}, "mean_difference": -45.0, "mean_absolute_difference_as_percent_of_the_mean_size": 17.5, "mean_absolute_difference_in_changes_between_members_as_percent_of_their_mean_size": 23.7}, "LDA against r²SCAN+rVV10": {"on_each_member's_sign": {"agree": 3, "disagree": 0}, "on_each_pair's_order": {"agree": 3, "disagree": 0}, "mean_difference": -23.9, "mean_absolute_difference_as_percent_of_the_mean_size": 9.3, "mean_absolute_difference_in_changes_between_members_as_percent_of_their_mean_size": 18.1}, "one-shot HSE06 against r²SCAN+rVV10": {"on_each_member's_sign": {"agree": 3, "disagree": 0}, "on_each_pair's_order": {"agree": 3, "disagree": 0}, "mean_difference": -44.9, "mean_absolute_difference_as_percent_of_the_mean_size": 17.5, "mean_absolute_difference_in_changes_between_members_as_percent_of_their_mean_size": 23.8}}}, {"quantity": "the film's gap, in eV", "methods_and_checks": ["Single points, in VASP unless another code is named, on r²SCAN+rVV10 structures that the learned potential PET-MAD searched, at 0 K with static nuclei. One-shot HSE06 is HSE06's energy and levels on r²SCAN+rVV10's orbitals, without self-consistency. The crystals' ionisation energies in HSE06, one-shot or self-consistent, against 9 from photoemission on oxides and GaN: 7% off on average (our mark is 10%), and 3 are too large in size; the changes between them are 71% off (mark 50%), and 24 of 27 go the right way. This missed our marks. A search with twice the effort, from another seed, found a lower form, by over 0.02 J/m², in 3 of 34 films with an ending or moved ions that keep their phase. The largest gain was 0.09 J/m², or 8% of their mean surface energy. The records give the forms so found, but a film with no such start may have missed as much. One-shot gaps are wider than self-consistent ones by 10% in TiO2, 32% in CeO2, and within 5% of them in our other compounds that had both."], "members": [{"member": "HfO2", "note": "A film that we count as having left this phase is 0.05 J/m² lower in r²SCAN+rVV10. The bare film that its change counts from is only metastable, 0.09 J/m² over one that has left the phase, in r²SCAN+rVV10.", "r²SCAN+rVV10": 5.04, "one-shot HSE06": 6.26}, {"member": "ZrO2", "r²SCAN+rVV10": 4.56, "one-shot HSE06": 5.79}, {"member": "Hf0.5Zr0.5O2", "note": "The bare film that its change counts from is only metastable, 0.03 J/m² over one that has left the phase, in r²SCAN+rVV10.", "r²SCAN+rVV10": 4.72, "one-shot HSE06": 5.97}], "agreement": {"margin": 0.05, "one-shot HSE06 against r²SCAN+rVV10": {"on_each_member's_sign": {"agree": 3, "disagree": 0}, "on_each_pair's_order": {"agree": 3, "disagree": 0}, "mean_difference": 1.23, "mean_absolute_difference_as_percent_of_the_mean_size": 25.8, "mean_absolute_difference_in_changes_between_members_as_percent_of_their_mean_size": 6.3}}}, {"quantity": "the crystal's ionisation energy through the film's faces, as their mean, in eV", "methods_and_checks": ["Single points, in VASP unless another code is named, on r²SCAN+rVV10 structures that the learned potential PET-MAD searched, at 0 K with static nuclei. One-shot HSE06 is HSE06's energy and levels on r²SCAN+rVV10's orbitals, without self-consistency. The crystals' ionisation energies in HSE06, one-shot or self-consistent, against 9 from photoemission on oxides and GaN: 7% off on average (our mark is 10%), and 3 are too large in size; the changes between them are 71% off (mark 50%), and 24 of 27 go the right way. This missed our marks. A search with twice the effort, from another seed, found a lower form, by over 0.02 J/m², in 3 of 34 films with an ending or moved ions that keep their phase. The largest gain was 0.09 J/m², or 8% of their mean surface energy. The records give the forms so found, but a film with no such start may have missed as much. One-shot gaps are wider than self-consistent ones by 10% in TiO2, 32% in CeO2, and within 5% of them in our other compounds that had both."], "members": [{"member": "HfO2", "note": "A film that we count as having left this phase is 0.05 J/m² lower in r²SCAN+rVV10. The bare film that its change counts from is only metastable, 0.09 J/m² over one that has left the phase, in r²SCAN+rVV10.", "r²SCAN+rVV10": 8.44, "one-shot HSE06": 9.15}, {"member": "ZrO2", "r²SCAN+rVV10": 8.37, "one-shot HSE06": 9.08}, {"member": "Hf0.5Zr0.5O2", "note": "The bare film that its change counts from is only metastable, 0.03 J/m² over one that has left the phase, in r²SCAN+rVV10.", "r²SCAN+rVV10": 8.42, "one-shot HSE06": 9.12}], "agreement": {"margin": 0.05, "one-shot HSE06 against r²SCAN+rVV10": {"on_each_member's_sign": {"agree": 3, "disagree": 0}, "on_each_pair's_order": {"agree": 1, "disagree": 0, "too_close_to_tell": 2}, "mean_difference": 0.707, "mean_absolute_difference_as_percent_of_the_mean_size": 8.4, "mean_absolute_difference_in_changes_between_members_as_percent_of_their_mean_size": null}}}, {"quantity": "the energy of the change from the bare film, against free HF and H2O at 0 K, in eV for each (O replaced by 2 F)", "methods_and_checks": ["Single points, in VASP unless another code is named, on r²SCAN+rVV10 structures that the learned potential PET-MAD searched, at 0 K with static nuclei. One-shot HSE06 is HSE06's energy and levels on r²SCAN+rVV10's orbitals, without self-consistency. It hasn't been checked against measurements. A search with twice the effort, from another seed, found a lower form, by over 0.02 J/m², in 3 of 34 films with an ending or moved ions that keep their phase. The largest gain was 0.09 J/m², or 8% of their mean surface energy. The records give the forms so found, but a film with no such start may have missed as much."], "members": [{"member": "HfO2", "note": "A film that we count as having left this phase is 0.05 J/m² lower in r²SCAN+rVV10. The bare film that its change counts from is only metastable, 0.09 J/m² over one that has left the phase, in r²SCAN+rVV10.", "r²SCAN+rVV10": -2.657, "r²SCAN": -2.633, "PBEsol": -2.391, "LDA": -2.614, "one-shot HSE06": -2.486}, {"member": "ZrO2", "r²SCAN+rVV10": -2.576, "r²SCAN": -2.551, "PBEsol": -2.345, "LDA": -2.542, "one-shot HSE06": -2.432}, {"member": "Hf0.5Zr0.5O2", "note": "The bare film that its change counts from is only metastable, 0.03 J/m² over one that has left the phase, in r²SCAN+rVV10.", "r²SCAN+rVV10": -2.627, "r²SCAN": -2.604, "PBEsol": -2.376, "LDA": -2.584, "one-shot HSE06": -2.471}], "agreement": {"margin": 0.03, "all methods": {"on_each_member's_sign": {"agree": 3, "disagree": 0}, "on_each_pair's_order": {"agree": 2, "disagree": 0, "too_close_to_tell": 1}}, "r²SCAN against r²SCAN+rVV10": {"on_each_member's_sign": {"agree": 3, "disagree": 0}, "on_each_pair's_order": {"agree": 2, "disagree": 0, "too_close_to_tell": 1}, "mean_difference": 0.024, "mean_absolute_difference_as_percent_of_the_mean_size": 0.9, "mean_absolute_difference_in_changes_between_members_as_percent_of_their_mean_size": 2.5}, "PBEsol against r²SCAN+rVV10": {"on_each_member's_sign": {"agree": 3, "disagree": 0}, "on_each_pair's_order": {"agree": 2, "disagree": 0, "too_close_to_tell": 1}, "mean_difference": 0.249, "mean_absolute_difference_as_percent_of_the_mean_size": 9.5, "mean_absolute_difference_in_changes_between_members_as_percent_of_their_mean_size": 43.2}, "LDA against r²SCAN+rVV10": {"on_each_member's_sign": {"agree": 3, "disagree": 0}, "on_each_pair's_order": {"agree": 2, "disagree": 0, "too_close_to_tell": 1}, "mean_difference": 0.04, "mean_absolute_difference_as_percent_of_the_mean_size": 1.5, "mean_absolute_difference_in_changes_between_members_as_percent_of_their_mean_size": 11.1}, "one-shot HSE06 against r²SCAN+rVV10": {"on_each_member's_sign": {"agree": 3, "disagree": 0}, "on_each_pair's_order": {"agree": 2, "disagree": 0, "too_close_to_tell": 1}, "mean_difference": 0.157, "mean_absolute_difference_as_percent_of_the_mean_size": 6.0, "mean_absolute_difference_in_changes_between_members_as_percent_of_their_mean_size": 33.3}}}, {"quantity": "the mean surface stress, in N/m", "methods_and_checks": ["Single points, in VASP unless another code is named, on r²SCAN+rVV10 structures that the learned potential PET-MAD searched, at 0 K with static nuclei. One-shot HSE06 is HSE06's energy and levels on r²SCAN+rVV10's orbitals, without self-consistency. It hasn't been checked against measurements. A search with twice the effort, from another seed, found a lower form, by over 0.02 J/m², in 3 of 34 films with an ending or moved ions that keep their phase. The largest gain was 0.09 J/m², or 8% of their mean surface energy. The records give the forms so found, but a film with no such start may have missed as much."], "members": [{"member": "HfO2", "note": "A film that we count as having left this phase is 0.05 J/m² lower in r²SCAN+rVV10. The bare film that its change counts from is only metastable, 0.09 J/m² over one that has left the phase, in r²SCAN+rVV10.", "r²SCAN+rVV10": 3.28}, {"member": "ZrO2", "r²SCAN+rVV10": 2.92}, {"member": "Hf0.5Zr0.5O2", "note": "The bare film that its change counts from is only metastable, 0.03 J/m² over one that has left the phase, in r²SCAN+rVV10.", "r²SCAN+rVV10": 3.09}]}]}